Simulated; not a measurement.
{"formula": "LaY5Au6", "space_group": "Cmmm", "property": "electric field gradients and quadrupole couplings", "method": {"name": "r²SCAN", "program": "dft", "known_error": "These runs use's own PAW data, which differ from the ground state's."}, "notes": ["The gradients are for atoms at rest. Vzz is the tensor's principal value of largest size. A coupling is the size of eQVzz/h, for the isotope's tabulated quadrupole moment Q (Stone, IAEA, INDC(NDS)-0833, 2021). A site's number counts its element's sites in the structure's order.", "Spin–orbit coupling is left out, which can move the gradients at and beside Au. In our tests it moved some heavy elements' by next to nothing, and Bi's in Bi₂Se₃ by over half."], "caution": "Some of these results are doubtful; see the notes after them.", "values": {"sites": {"La": {"Vzz_1e21_V_per_m2": null}, "Y1": {"Vzz_1e21_V_per_m2": -2.45, "asymmetry": 0.95}, "Y2": {"Vzz_1e21_V_per_m2": -1.35, "asymmetry": 0.16}, "Y3": {"Vzz_1e21_V_per_m2": -0.63, "asymmetry": 0.15}, "Au1": {"Vzz_1e21_V_per_m2": 6.72, "asymmetry": 0.0, "Vzz_axis": "along a", "isotope": "197Au", "quadrupole_coupling_size_MHz": 88.9, "highest_NQR_line_MHz": 44.5}, "Au2": {"Vzz_1e21_V_per_m2": 4.36, "asymmetry": 0.08, "Vzz_axis": "along its bonds to La and Y", "isotope": "197Au", "quadrupole_coupling_size_MHz": 57.7, "highest_NQR_line_MHz": 28.9}}}, "structure": {"cell": {"a": 5.103, "b": 15.405, "c": 7.234}, "sites": [["La", "2a", 0, 0, 0], ["Y", "2d", 0, 0, 0.5], ["Y", "4i", 0, 0.3322, 0], ["Y", "4j", 0, 0.3343, 0.5], ["Au", "4l", 0, 0.5, 0.2674], ["Au", "8n", 0, 0.173, 0.2551]], "relaxed_in": "r²SCAN", "starting_structure": "a calculated one from the Alexandria database"}, "ground_state": {"method": "r²SCAN", "program": "dft", "energy_above_hull_meV_per_atom": 55, "magnetic_order": "none"}, "notes_on_the_results": {"notes": ["In 10²¹ V/m², Vzz comes out as +0.25 (asymmetry 0.84) at La. That isn't given as a value, since it changes much with the k-points.", "At Au1, a coarser mesh of k-points changes the gradient by 14%.", "At Au2, a coarser mesh of k-points changes the gradient by 21%.", "By Löwdin's projections in the DFT code, Au1's d orbitals hold 9.59 electrons, and dxy + dx²−y² − (dxz + dyz)/2 − dz² is +0.01, with z along the axis of Vzz; Au2's d orbitals hold 9.60 electrons, and dxy + dx²−y² − (dxz + dyz)/2 − dz² is 0.00, with z along the axis of Vzz. These counts move charge from anions to cations, so they compare only between sites with like neighbours, and to about 0.03 electron. A positive imbalance makes Vzz more positive, but uneven p orbitals, which aren't counted, often outweigh it.", "The gradient at Au1 and Au2 is less sure than the known error says. Those of linear gold(I) were 11 to 38% too small, and those of square-planar gold(III) up to 1.9 mm/s off, most of all where the measured one is near zero.", "At Y1, Y2 and Y3, a coarser mesh of k-points may change the gradient by up to a quarter, or by 0.04 × 10²¹ V/m² where it is small.", "Where the asymmetry is near 1, Vzz's sign and axis say little."]}, "run_times": {"this_property": ["r²SCAN single point with electric field gradients (12 atoms, 648 k-points): 1.8 min on 4 vCPUs (Intel Xeon).", "r²SCAN single point with electric field gradients on a coarser k-mesh as a check (12 atoms, 320 k-points): 88 s on 4 vCPUs (Intel Xeon).", "r²SCAN single point (12 atoms, 320 k-points): 17 s on 16 vCPUs (AMD EPYC).", "Together these used 18 vCPU-minutes."]}}